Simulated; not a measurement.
{"formula": "Sc4RuCu", "space_group": "P4/mmm", "property": "orbital make-up of the electronic states", "method": {"name": "r²SCAN, with Löwdin's projections of the states", "program": "our DFT code", "known_error": "In our tests on 61 crystals, our DFT code and VASP agreed within 0.05 eV on a centre and 1 point on a share nine times in ten, but another choice of orbitals often changes a share by 10 to 60% of itself, and typically moves a centre by 0.1 eV, or by 0.3 for an early metal's d and 0.7 for a metal's p."}, "notes": ["Our DFT code projects the states on free atoms' orbitals, made orthogonal by Löwdin's method, and our own script averages over energy, so counts and shares are approximate.", "A shell's centre is the mean energy of the middle 80% of its filled states, over all its element's atoms, and its marks are the means around their 10% and 90% points. Its count includes its share of the bonds, so a formally empty shell has one too.", "Energies are from the Fermi level, and states are counted down to −12 eV, or −17 for Sc 3d. A shell may have gaps between its marks, so its centre is a mean and needn't be a level. Weight in a distant band can pull a mark far out, and the centre too.", "Densities of states are of both spins, and are converged to about 5%, except beside narrow peaks and in dips. Those at the Fermi level are averaged over about 0.1 eV, so beside a steep edge they take in its tail.", "The rest of the states lies in shells that aren't named, such as most elements' outer s, or in no orbital, as between the atoms. Most metals' empty p shells aren't projected on, so their neighbours' counts and shares take in part of that weight.", "The d shell of Sc is wide enough to take in part of the neighbours' states, so its weight in the filled states and at the Fermi level can be too high."], "structure": {"cell": {"a": 3.22, "c": 11.561}, "sites": [["Sc", "2g", 0, 0, 0.362], ["Sc", "2h", 0.5, 0.5, 0.1315], ["Ru", "1a", 0, 0, 0], ["Cu", "1d", 0.5, 0.5, 0.5]], "relaxed_in": "r²SCAN", "starting_structure": "a calculated one from the Alexandria database"}, "values": {"filled_shells": {"Sc 3d": {"electrons_per_atom": 1.8, "centre_eV": -1.6, "lower_mark_eV": -3.5, "upper_mark_eV": -0.3}, "Ru 4d": {"electrons_per_atom": 7.5, "centre_eV": -2.24, "lower_mark_eV": -3.3, "upper_mark_eV": -1.2}, "Cu 3d": {"electrons_per_atom": 9.7, "centre_eV": -3.47, "lower_mark_eV": -3.8, "upper_mark_eV": -2.9}}, "states_at_the_fermi_level_per_eV_per_atom": 0.58, "mean_states_per_eV_per_atom_in_ranges_from_the_fermi_level": {"−1.5 to 0 eV": 0.78, "−0.3 to 0 eV": 0.72, "0 to 0.3 eV": 0.66, "0 to 1.5 eV": 1.1}, "shares_at_the_fermi_level_percent": {"Sc 3d": 69, "Cu 3d": 5, "Ru 4d": 3, "the rest": 24}, "states_at_the_fermi_level_per_eV_per_atom_of_its_element": {"Sc 3d": 0.6, "Ru 4d": 0.1, "Cu 3d": 0.16}}, "ground_state": {"method": "r²SCAN", "program": "our DFT code", "energy_above_hull_meV_per_atom": 46, "magnetic_order": "none"}, "notes_on_the_results": {"notes": ["Within 1.5 eV of the Fermi level the density of states, per eV and atom and averaged over about 0.1 eV, is highest (1.73) at +0.40 eV. It stays above half of that from +0.23 to +0.88 eV. Within 1.5 eV of the Fermi level it is lowest (0.50) at +0.10 eV."]}, "run_times": {"this_property": ["Our DFT code, r²SCAN single point with density of states (6 atoms, 363 k-points, 2,400-point k-mesh for the density of states): 27 s on 4 vCPUs (AMD EPYC)."]}}